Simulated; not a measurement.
{"formula": "Ca2Sn3O8", "space_group": "P6_3mc", "property": "Pockels effect", "method": {"name": "r²SCAN perturbation theory for χ⁽²⁾, the Raman tensors, the Born charges and the vibrations at Γ, in a clamped cell at 0 K and at low optical frequency", "program": "The DFT code, with our own scripts for combining those by Veithen, Gonze and Ghosez's formula", "known_error": "In our tests on ten bulk crystals with gaps over 1.5 eV in r²SCAN, a main entry was typically 16% from the measured one and 0.6 to 1.3 times it, but three or four times off against films of AlN and GaN, and other entries were rougher."}, "notes": ["r is in Voigt's notation, with x along a and z along c. Symmetry gives the entries that aren't listed, and all change sign in the inverted crystal.", "Each largest value is over all polarisations of the light and directions of the field. The field's sense, which isn't given, is the one that makes r positive, and its parts' signs follow that.", "A field E changes the refractive index n by −n³rE/2.", "Where a cation has a lone pair, as Pb, Bi and Sn can, r²SCAN can greatly overstate the polar distortion, as it did in PbTiO₃ and Sn₂P₂S₆.", "The values leave out spin–orbit coupling.", "The remaining notes are on the crystal's structure and ground state.", "The gap in r²SCAN is typically 20 to 30% too narrow, by our tests."], "caution": "The crystal's structure or ground state is in some doubt; see the notes after the results.", "structure": {"cell": {"a": 6.391, "c": 10.432}, "sites": [["Ca", "2b", "1/3", "2/3", 0], ["Ca", "2b", "1/3", "2/3", 0.3845], ["Sn", "6c", 0.1643, 0.8357, 0.6693], ["O", "2a", 0, 0, 0.065], ["O", "2b", "1/3", "2/3", 0.7772], ["O", "6c", 0.161, 0.839, 0.2626], ["O", "6c", 0.4765, 0.5235, 0.5597]], "relaxed_in": "r²SCAN", "starting_structure": "a calculated one from the Alexandria database"}, "values": {"largest_r_pm_per_V": 2.38, "largest_n3r_pm_per_V": 12.5, "largest_n3r_over_the_permittivity_along_the_field_pm_per_V": 1.58, "of_the_largest_r": {"light_polarised": "along c", "field": "along c", "electrons_part_pm_per_V": 0.92, "ions_part_pm_per_V": 1.46, "clamped_permittivity_along_the_field": 7.89, "vibrations_that_give_most": [{"frequency_cm-1": 162, "part_pm_per_V": 1.81, "kinetic_energy": "73% on Ca and 21% on O"}, {"frequency_cm-1": 469, "part_pm_per_V": -0.57, "kinetic_energy": "89% on O"}, {"frequency_cm-1": 255, "part_pm_per_V": -0.51, "kinetic_energy": "82% on Ca"}]}, "r_pm_per_V": {"r33": 2.38, "r13": -0.28, "r51": -0.22}, "electrons_parts_pm_per_V": {"r33": 0.92, "r13": -0.05, "r51": -0.06}, "ions_parts_pm_per_V": {"r33": 1.46, "r13": -0.23, "r51": -0.16}, "refractive_indices_for_light_polarised": {"across c": 1.916, "along c": 1.737}}, "ground_state": {"method": "r²SCAN", "program": "dft", "energy_above_hull_meV_per_atom": 81, "magnetic_order": "none"}, "notes_on_the_results": {"notes": ["The electrons' response keeps r²SCAN's own gap, which is about 2.8 eV on its k-mesh, though a mesh can miss the band edges. The cell is clamped, as above its acoustic resonances, so the part that a piezoelectric strain adds is left out.", "The product n³r is largest for about the same light and field as r.", "The ratio of n³r to the clamped permittivity along the field is largest for about the same light and field as r.", "The remaining notes are on the crystal's structure and ground state.", "Another structure of this formula, one from the Materials Project in space group C2/m, lies 65 meV per atom below the crystal."]}, "run_times": {"this_property": ["r²SCAN DFPT Raman tensors and χ⁽²⁾ with their ground state (26 atoms, 48 k-points, further k-points of its own for the field's response): 2.1 min on 16 vCPUs (Intel Xeon).", "r²SCAN DFPT Γ-point phonons, permittivity and Born charges with their ground state (26 atoms, 75 k-points, further k-points of its own for the field's response): 87 s on 16 vCPUs (AMD EPYC).", "Together these used 56 vCPU-minutes."]}}